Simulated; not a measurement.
{"reaction": "Co(acac)(C4H6) → Co(acac) + butadiene", "what": "Loss of C4H6 from (acetylacetonato)(butadiene)cobalt as a neutral molecule, in the gas", "ligands": {"acac": "acetylacetonato", "C4H6": "butadiene"}, "about": "Each species is calculated as one uncharged molecule in vacuum, in its lowest form found, whatever its form in a real solid, liquid or vapour. Molecules are chosen to fill series, and some have never been made.", "series": ["Loss of C4H6 from M(acac)(C4H6) as a neutral molecule, in the gas", "Loss of L from Co(acac)L as a neutral molecule, in the gas", "Loss of C4H6 from Co(C4H6)Z as a neutral molecule, in the gas"], "method": {"program": "The DFT code, in Gaussian basis sets, with all electrons and scalar relativity (X2C).", "structures": "Shapes, conformers and spins were searched with the learned potential OrbMol-v2. The lowest few of each spin were then relaxed in PBE0-D3(BJ), which also gave the harmonic vibrations. That used x2c-TZVPPall on C and H, and the energies' basis on other atoms.", "energies": "Single points on those structures, each with a search for lower electronic states, in x2c-TZVPPall (quadruple zeta from K on) with added diffuse functions, and with no counterpoise correction. Open shells are unrestricted, and so is a singlet where that lowers it. Each species has the spin that is lowest in ωB97M-V, which is the main method. ωB97M(2) is a double hybrid. Its second-order term can fail badly for a partly filled d shell, above all in the first row.", "CCSD(T)": "On restricted Hartree–Fock orbitals, in x2c-TZVPPall, plus MP2's change on going to x2c-QZVPPall with added diffuse functions. Hf to Hg instead have cc-pwCVTZ-PP and cc-pwCVQZ-PP, with core potentials. The valence is correlated, with any shells just under it, and the rest is frozen. It isn't extrapolated to a complete basis. Where CCSD(T)'s reference wasn't Hartree–Fock's lowest determinant, both runs of MP2 kept that reference, by maximum overlap. ", "thermal_terms": "An ideal gas at 1 bar, of rigid rotors with PBE0-D3(BJ)'s unscaled harmonic vibrations. The entropy of modes under about 100 cm⁻¹ is damped by Grimme's formula. Only one conformer counts, so entropies and free energies of floppy molecules are rough. All the methods share these terms, and the spin–orbit shift.", "charges_and_bond_orders": "Intrinsic charges and spin populations come from the DFT code's own form of intrinsic atomic orbitals, and bond orders are Wiberg–Mayer indices in similar orbitals.", "spin_orbit_coupling": "Only degenerate radicals' first-order lowering is counted, from their PBE0 orbitals, or for a free atom from the DFT code's built-in PBE atom."}, "check_against_measurements": "This reaction counts as unchecked, as the check had too few cases like it. On 25 measured binding enthalpies of neutral ligands (mostly CO on transition metals, and amines and ethers on group 13), ωB97M-V is off by a mean of 13 kJ/mol (12%), and misses the marks that were set beforehand.", "check_of_the_search": "Of 139 random reactions that were searched again, with 2.5 times the effort and other random starts, 0 of 263 species and 2 of 32 saddles came out over 4 kJ/mol lower. The largest fall in a barrier was 41 kJ/mol (13%). The reaction enthalpies moved by a mean of 0.1 kJ/mol (0.04%). That leaves out 1 whose repeat hadn't ended.", "doubts": ["Some of these results are doubtful; see the notes after them."], "products_less_reactants": {"enthalpy_at_298_K_kJ_per_mol": {"ωB97M-V": 187.9, "PBE0-D3(BJ)": 201.7, "r²SCAN-D4": 231.9, "ωB97M(2)": 218.4, "CCSD(T)": 222.8}, "agreement": "The 5 values agree on its sign. They span 44 kJ/mol, or 23% of ωB97M-V's.", "its_parts_kJ_per_mol": {"ωB97M-V electronic energy": 193.3, "spin–orbit shift": 0.0, "PBE0-D3(BJ) zero-point energy": -7.7, "heating to 298 K": 2.3}, "PBE0-D3(BJ)_entropy_at_298_K_J_per_mol_K": 188, "ωB97M-V_Gibbs_energy_at_1_bar_kJ_per_mol": {"298 K": 132, "500 K": 93, "700 K": 55}, "D3(BJ)_dispersion's_part_of_PBE0's_value_kJ_per_mol": 12.2}, "the_broken_bond_in_PBE0-D3(BJ)": {"ligand": "C4H6", "binds": "by 4 of its 4 possible donor atoms", "distances_Å": {"Co–C": [2.07, 2.07, 2.146, 2.147]}, "sum_of_those_bonds'_orders": 1.28, "ligand's_intrinsic_charge_e": -0.46, "ligand's_Bader_charge_e": -0.34, "electronic_energy_to_part_the_unrelaxed_fragments_kJ_per_mol": 292, "their_relaxation_afterwards_kJ_per_mol": {"the rest": -13, "the ligand": -72}}, "repeat_with_ωB97M-V's_structures": {"reaction": {"enthalpy_at_298_K_kJ_per_mol": {"ωB97M-V": 187.8, "PBE0-D3(BJ)": 202.5, "r²SCAN-D4": 233.9, "ωB97M(2)": 219.1}, "change_from_the_first_kJ_per_mol": {"ωB97M-V electronic energy": -0.5, "zero-point energy": 0.7}}}, "ceilings_on_the_rate": {"method": "A rough ceiling, as no path was searched: the equilibrium constant, times the rate at which the two products would rejoin if every collision of hard spheres 5 Å across did so, and at most kT/h. A barrier to rejoining, a change of spin or the need to line up makes the real rate lower, perhaps by powers of ten. It's the forward rate alone, in the high-pressure limit, so a small molecule at a reactor's pressure can be far slower, and a surface far faster. The rates aren't checked against measurements, and an error of 10 kJ/mol changes one 8-fold at 300 °C. The methods share their entropies, whose error can be tenfold too, and isn't in the spread.", "200 °C": {"log10_of_the_rate_per_s": {"ωB97M-V": -1.1, "PBE0-D3(BJ)": -2.6, "r²SCAN-D4": -5.9, "ωB97M(2)": -4.4, "CCSD(T)": -4.9}, "spread_across_methods_in_powers_of_ten": 4.9, "in_ωB97M-V": {"set_by": "the products' parting", "ΔH_kJ_per_mol": 186, "log10_of_the_prefactor_of_exp(−ΔH/RT)_per_s": 19.4}}, "300 °C": {"log10_of_the_rate_per_s": {"ωB97M-V": 2.5, "PBE0-D3(BJ)": 1.3, "r²SCAN-D4": -1.5, "ωB97M(2)": -0.3, "CCSD(T)": -0.7}, "spread_across_methods_in_powers_of_ten": 4.0, "in_ωB97M-V": {"set_by": "the products' parting", "ΔH_kJ_per_mol": 184, "log10_of_the_prefactor_of_exp(−ΔH/RT)_per_s": 19.3}}, "400 °C": {"log10_of_the_rate_per_s": {"ωB97M-V": 5.0, "PBE0-D3(BJ)": 3.9, "r²SCAN-D4": 1.6, "ωB97M(2)": 2.6, "CCSD(T)": 2.3}, "spread_across_methods_in_powers_of_ten": 3.4, "in_ωB97M-V": {"set_by": "the products' parting", "ΔH_kJ_per_mol": 183, "log10_of_the_prefactor_of_exp(−ΔH/RT)_per_s": 19.2}}}, "species": [{"species": "Co(acac)(C4H6)", "name": "(acetylacetonato)(butadiene)cobalt", "formula": "C9H13CoO2", "spin": "triplet", "⟨S²⟩_in_ωB97M-V": 2.163, "spins_tried": ["singlet", "triplet"], "electronic_energies_of_other_low_spins_over_this_one_kJ_per_mol": {"singlet": {"ωB97M-V": 47.1, "PBE0-D3(BJ)": 52.2, "r²SCAN-D4": 17.1, "ωB97M(2)": -80.0}}, "starts_relaxed": {"by the learned potential": 98, "by DFT, until clearly higher": 6}, "in_PBE0-D3(BJ)": {"bonds_to_the_centre": [{"ligand": "acac", "count": 1, "binds": "by 2 of its 2 possible donor atoms", "distances_Å": {"Co–O": [1.887, 1.982]}, "sum_of_those_bonds'_orders": 0.6, "ligand's_intrinsic_charge_e": -0.65}, {"ligand": "C4H6", "count": 1, "binds": "by 4 of its 4 possible donor atoms", "distances_Å": {"Co–C": [2.07, 2.07, 2.146, 2.147]}, "sum_of_those_bonds'_orders": 1.28, "ligand's_intrinsic_charge_e": -0.46}], "angles_degrees": {"C4H6–Co–O": [116, 148], "O–Co–O": [97]}, "centre's_charge_e": {"intrinsic": 1.12, "Bader": 1.05}, "centre's_intrinsic_spin_population": 2.14, "dipole_moment_D": 1.42, "highest_filled_level_eV": -5.73, "orbital_gap_eV": 4.44, "zero_point_energy_kJ_per_mol": 526.6, "entropy_at_298_K_J_per_mol_K": 490, "strongest_harmonic_infrared_bands_[cm⁻¹,km/mol]": [[1449, 193], [1473, 64], [1506, 133], [1570, 427], [1647, 530]], "atoms_Å": "Co 0.000 0.000 0.000; C -1.548 3.715 -1.044; C -1.491 2.319 -0.499; O -0.356 1.753 -0.601; C -2.639 1.759 0.060; C -2.747 0.470 0.611; C -4.071 0.039 1.174; O -1.821 -0.382 0.685; H -1.269 3.698 -2.099; H -0.810 4.331 -0.527; H -2.533 4.164 -0.937; H -3.527 2.373 0.071; H -3.946 -0.202 2.232; H -4.842 0.799 1.067; H -4.391 -0.877 0.673; C 1.741 -0.246 1.231; C 1.043 -1.432 1.070; C 0.670 -1.947 -0.215; C 0.975 -1.301 -1.402; H 2.454 0.108 0.492; H 1.849 0.175 2.221; H 0.562 -1.880 1.931; H -0.064 -2.745 -0.223; H 1.869 -0.696 -1.515; H 0.525 -1.646 -2.323"}}, {"species": "Co(acac)", "name": "(acetylacetonato)cobalt", "formula": "C5H7CoO2", "spin": "triplet", "⟨S²⟩_in_ωB97M-V": 2.095, "spins_tried": ["singlet", "triplet", "quintet"], "electronic_energies_of_other_low_spins_over_this_one_kJ_per_mol": {"quintet": {"ωB97M-V": 46.6, "PBE0-D3(BJ)": 28.5, "r²SCAN-D4": 47.3, "ωB97M(2)": 60.4}, "broken-symmetry singlet (a mixture of spins, with ⟨S²⟩ = 0.86 in ωB97M-V)": {"ωB97M-V": 54.8, "PBE0-D3(BJ)": 55.9, "r²SCAN-D4": 55.6, "ωB97M(2)": 41.3}}, "starts_relaxed": {"by the learned potential": 58, "by DFT, until clearly higher": 3}, "in_PBE0-D3(BJ)": {"bonds_to_the_centre": [{"ligand": "acac", "count": 1, "binds": "by 2 of its 2 possible donor atoms", "distances_Å": {"Co–O": [1.869, 1.877]}, "sum_of_those_bonds'_orders": 0.73, "ligand's_intrinsic_charge_e": -0.69}], "angles_degrees": {"O–Co–O": [109]}, "centre's_charge_e": {"intrinsic": 0.69, "Bader": 0.74}, "centre's_intrinsic_spin_population": 1.93, "dipole_moment_D": 1.04, "highest_filled_level_eV": -4.85, "orbital_gap_eV": 3.44, "zero_point_energy_kJ_per_mol": 294.9, "entropy_at_298_K_J_per_mol_K": 401, "strongest_harmonic_infrared_bands_[cm⁻¹,km/mol]": [[1439, 334], [1469, 79], [1494, 106], [1557, 387], [1593, 235]], "atoms_Å": "Co 0.000 0.000 0.000; C -3.271 2.374 0.386; C -2.324 1.212 0.425; O -1.167 1.458 -0.062; C -2.771 0.001 0.972; C -2.087 -1.220 1.126; C -2.810 -2.375 1.753; O -0.887 -1.458 0.781; H -3.396 2.698 -0.649; H -2.832 3.211 0.932; H -4.245 2.137 0.809; H -3.791 0.007 1.329; H -2.831 -3.210 1.049; H -2.257 -2.711 2.632; H -3.829 -2.125 2.041"}}, {"species": "butadiene", "name": "1,3-butadiene", "formula": "C4H6", "smiles": "C=CC=C", "spin": "singlet"}], "notes_on_the_results": {"doubts": ["ωB97M-V's reaction energy is 35 kJ/mol below CCSD(T)'s 228 (both electronic), so the main value is unsure.", "In ωB97M-V, Co(acac)(C4H6) is a mixture of spins (⟨S²⟩ is 2.16, against 2.00 for a pure triplet), and its energy isn't corrected for that.", "The methods disagree on the spin of Co(acac)(C4H6): the singlet is lower in ωB97M(2). Every value is for the triplet.", "CCSD(T) is unsure for Co(acac), whose T1 diagnostic is 0.045.", "The DFT code warned of Co(acac) in CCSD(T) (reference not lowest), so that method's value is less sure."]}, "run_times": ["search over shapes, conformers and spins, with the learned potential OrbMol-v2, 3 runs (10 to 25 atoms): 28 to 621 s each on 4 vCPUs (AMD EPYC).", "PBE0-D3(BJ) relaxations and vibrations, in the DFT code (25 atoms): 2,457 s on 16 vCPUs (AMD EPYC).", "single points in four functionals, with PBE0's charges and bond orders, in the DFT code, 3 runs (25 atoms): 505 to 1,061 s each on 16 vCPUs (AMD EPYC, Intel Xeon).", "PBE0-D3(BJ) relaxations and vibrations, in the DFT code (15 atoms): 1,517 s on 8 vCPUs (AMD EPYC).", "single points in four functionals, with PBE0's charges and bond orders, in the DFT code, 4 runs (15 atoms): 651 to 936 s each on 8 vCPUs (AMD EPYC, Intel Xeon).", "PBE0-D3(BJ) relaxations and vibrations, in the DFT code (10 atoms): 17 s on 4 vCPUs (AMD EPYC).", "single points in four functionals, with PBE0's charges and bond orders, in the DFT code, 2 runs (10 atoms): 33 to 36 s each on 4 vCPUs (AMD EPYC).", "CCSD(T) in a triple-zeta basis, and MP2 in a quadruple-zeta one, in the DFT code (25 atoms): 436 s on one H100.", "CCSD(T) in a triple-zeta basis, and MP2 in a quadruple-zeta one, in the DFT code, in which at least one calculation stopped for want of memory, 2 runs (15 atoms): 999 to 1,026 s each on 16 vCPUs (AMD EPYC, Intel Xeon).", "CCSD(T) in a triple-zeta basis, and MP2 in a quadruple-zeta one, in the DFT code, 2 runs (15 atoms): 3,860 to 4,302 s each on 32 vCPUs (AMD EPYC).", "CCSD(T) in a triple-zeta basis, and MP2 in a quadruple-zeta one, in the DFT code (10 atoms): 13 s on 8 vCPUs (AMD EPYC).", "PBE0-D3(BJ) single points of the two unrelaxed fragments, in the DFT code (15 atoms): 35 s on 8 vCPUs (AMD EPYC).", "ωB97M-V relaxation and vibrations, in the DFT code, 2 runs (15 to 25 atoms): 889 to 1,549 s each on 16 vCPUs (Intel Xeon).", "ωB97M-V relaxation and vibrations, in the DFT code (10 atoms): 81 s on 4 vCPUs (AMD EPYC)."]}